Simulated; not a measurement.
{"formula": "KAg2NpBr8", "space_group": "P-1", "property": "magnetic ground state among collinear orders", "method": {"name": "r²SCAN+rVV10", "program": "dft", "known_error": "On compounds of Ce, Yb and the actinides in our tests, it told rightly whether a magnet has a net moment or is an antiferromagnet in 29 of 41, and gave moments to 30 of 43 that have no magnetic order."}, "notes": ["The moments are spins alone, and a site's is that within a sphere whose radius is about 0.4 of its atom's shortest bond.", "A label such as Br2 counts that element's sites, in the structure's order.", "The values with spin–orbit coupling rest on a further run, with no atom moved and the spins started along c. All the others leave it out. A small change in an actinide's spin doesn't show that the coupling matters little.", "A partly filled 5f shell has several states in r²SCAN, and a calculation can end in one that is up to 0.1 eV per atom above the lowest, with another gap and another ranking of the magnetic orders.", "The moments on neptunium are the spins alone, without the orbital moment, which opposes the spin and is usually as large or larger. The real moments on neptunium, and their order, may be quite different, or they may vanish.", "r²SCAN puts the filled 5f levels of neptunium too high and the empty ones too low, so the real gap may be much wider than r²SCAN's, as it was by 1.5 to 2 eV in our tests of three dioxides."], "caution": "Some of these results are doubtful; see the notes after them.", "values": {"magnetic_order": "antiferromagnetic", "kind_of_order_is_decided_in_this_method": true, "net_moment_μB_per_formula_unit": 0.0, "site_moments_μB": {"Ag": [0.07, -0.07], "Np": [2.96, -2.96], "Br2": [0.04, -0.04], "Br3": [0.05, -0.05], "Br4": [0.05, -0.05]}, "with_spin_orbit": {"sizes_of_spin_moments_μB": {"Np": 2.81}}, "without_it_on_the_same_k_points": {"sizes_of_spin_moments_μB": {"Np": 2.96}}, "list_of_orders": [{"order": "the ground state's order (spins opposed in none of the Np–Np pairs at 6.63 Å, all at 6.73 Å and all at 8.87 Å)", "energy_meV_per_magnetic_atom": -7.3}, {"order": "spins opposed in all of the Np–Np pairs at 6.63 Å, all at 6.73 Å and none at 8.87 Å", "energy_meV_per_magnetic_atom": -6.1}, {"order": "spins opposed in none of the Np–Np pairs at 6.63 Å, none at 6.73 Å and all at 8.87 Å", "energy_meV_per_magnetic_atom": -1.6}, {"order": "spins opposed in none of the Np–Np pairs at 6.63 Å, all at 6.73 Å and none at 8.87 Å", "energy_meV_per_magnetic_atom": -0.4}, {"order": "parallel spins", "energy_meV_per_magnetic_atom": 0}]}, "structure": {"cell": {"a": 6.631, "b": 6.732, "c": 10.181, "alpha": 120.84, "beta": 90.82, "gamma": 99.42}, "sites": [["K", "1a", 0, 0, 0], ["Ag", "2i", 0.4391, 0.2736, 0.7954], ["Np", "1b", 0, 0, 0.5], ["Br", "2i", 0.0884, 0.6466, 0.2195], ["Br", "2i", 0.1605, 0.8205, 0.6601], ["Br", "2i", 0.3807, 0.2702, 0.5366], ["Br", "2i", 0.5093, 0.254, 0.0391]], "relaxed_in": "r²SCAN+rVV10", "starting_structure": "a calculated one from the Alexandria database"}, "ground_state": {"method": "r²SCAN+rVV10", "program": "dft", "energy_above_hull_meV_per_atom": 42}, "notes_on_the_results": {"notes": ["By their coarse meshes of k-points, the list's energies can be several meV off.", "The crystal's relaxation moved far from the starting structure.", "Spins are parallel out to 6.63 Å, and opposed in all of the Np–Np pairs at 6.73 Å and in all at 8.64 Å. The spins form alternating (010) layers, 5.7 Å apart. With its spins parallel, the net moment is 2.86 μB per formula unit, which counts the spin outside the spheres too.", "This is the lowest state found from 17 collinear starts. The list's distances and energies, per Np, are from rougher runs with fewer k-points, on the structure relaxed from parallel spins. With the full k-points, and relaxed only where that promised a gain, this state lies 7.4 meV per Np below parallel spins. Relaxing this order promised next to no gain, so its structure is the one to which the parallel start relaxed. The list leaves out further states, from +0.3 up."]}}